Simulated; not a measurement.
{"film": "amorphous Ga–Zn oxide (Ga:Zn = 1:1)", "defect": "an oxygen vacancy", "method": "Plane-wave PAW DFT in VASP 6.6.1, with the potentials In_d, Ga_d_GW, Zn, O and H, at 450 eV, in a periodic amorphous cell of about 72 metal atoms, made self-consistent at the one k-point (¼, ¼, ¼). Each run begins with a rough one in PBEsol, which in a charged cell gives a BRMIX warning, as it starts from neutral atoms. Every run is a single point at a structure that r²SCAN relaxed in our DFT code, in a cell that a learned potential had quenched. A defect's structure is a minimum from a search about one site. It needn't be the lowest there, nor its charge the stable one. The cell has one defect for about 100 O, and a uniform background cancels any charge. Its O are matched to the perfect film's by the least movement, which also names any vacant site, and a distance from the defect is from the nearest of that site and its H. The O K edge is the absorption of X-rays by one O's 1s electron, in the dipole approximation, as the mean of three polarisations. The cell is made self-consistent, without spin, with a whole 1s electron or half of one taken from that O and from the cell, in the meta-GGA r²SCAN or LAK. With that density held, the empty levels are found at four special k-points. A line's energy is its level, plus the cost in total energy of the whole hole in the same functional, plus one constant for each method, which puts crystalline ZnO's highest peak at 537.6 eV, the median of seven published spectra, which span 1.1 eV. Lines are Gaussians, 1 eV wide at half height, and there are no vibrations or excitations of a second electron. Everything is for 528 to 548 eV. The edge is where the cross-section first reaches 0.25 Mb, the mean energy is weighted by it, and a peak is a maximum that stands out by 3% of the highest. An initial-state shift is the depth of r²SCAN's 1s level with no hole, less the mean in the perfect cell. For that, the levels of the half of the atoms that lie furthest from the defect are aligned with the perfect cell's. The O is the hydroxyl's, or at a vacancy the one within 4 Å whose level the vacancy changes most, up or down. It's compared with the O at the same site of the perfect film. A film's spectrum would be the mean over all its O. The initial-state shifts aren't corrected for the charged defect's periodic images or background. In, Ga and Zn count as bonded to O within 2.65, 2.35 and 2.5 Å, and to H within 2.45, 2.2 and 2.25, and H to O within 1.3.", "film's_making": "The film is modelled by 8 cubic, periodic and stoichiometric cells of 162 atoms, with no surface and no hydrogen of their own. A learned potential cooled each from a melt, at 10 K/ps from 1,900 to 700 K, at no pressure. r²SCAN relaxed the cells to zero pressure, though a cube keeps a shear stress of about 1 GPa, and aged them: it put a vacancy (neutral, and +2) or a proton at each O, or a hydride beside each metal atom, relaxed, undid that and relaxed again, and kept any form that was over 0.04 eV lower with no O–O or metal–metal bond. A wider search can still find lower ones. A sputtered or ALD film isn't made so, and its structure may differ.", "known_errors": "At three sites in r²SCAN with a whole hole, a 3×3×3 mesh in place of the four k-points changed the cross-section by 1% on average, and moved the edge and peaks by at most 0.1 eV, though a faint peak can come or go. No larger cell was tried, and no second code has repeated a spectrum.", "lab_check": "Six measured peaks of crystalline β-Ga₂O₃, In₂O₃ and Mg(OH)₂ were compared with our nearest ones. On the scale that we had fixed beforehand, from the highest peaks of ZnO and MgO, r²SCAN's with a whole hole were 1.0 eV off on average, or 30% of the peaks' spacing, which misses our bar of 15%. That matched different peaks of MgO, so after seeing the spectra we set the scale here on ZnO alone. On it the miss is 0.5 eV (15%) with a whole hole in either functional, which is no fresh test. Half a hole does as well on the oxides, but gives no separate first peak in the hydroxide. The heights weren't checked, and we found no measured spectrum of a film like these or of a defect.", "series": "O K edges: oxygen vacancies in amorphous Ga–Zn oxide (Ga:Zn = 1:1)", "cell": {"name": "cell 1, site 118", "atoms_with_no_defect": "Ga36 Zn36 O90", "side_Å": 12.61, "film's_density_g/cm³": 5.17}, "charge": "+2", "metals_about_the_vacant_site_in_the_perfect_film": "Ga2Zn", "atoms_within_4_Å_of_the_defect_or_described_below,_by_their_numbers_in_this_cell,_xyz_in_Å": "the vacant site: 0.00 0.00 0.00; Zn 49: -1.14 1.83 -1.55; Ga 33: -0.40 -2.56 -0.76; O 86: -1.41 -2.34 0.78; O 152: -2.74 0.99 -0.85; O 96: -1.57 -1.73 -2.01; O 159: 1.40 -2.46 -1.29; O 146: -0.41 2.15 2.25; Ga 19: 0.71 0.91 2.92; O 114: 2.32 0.75 2.00; O 95: -0.44 0.80 -3.10; O 145: 2.33 0.11 -2.31; O 85: -0.23 -0.65 3.22; O 141: -0.50 3.30 -0.57; Zn 48: -3.14 -0.63 -1.77; Ga 26: 3.00 -1.53 -1.72; Zn 47: -2.18 -0.92 3.06; Ga 35: -0.54 3.66 1.18; Ga 0: 1.15 0.08 -3.72; Zn 54: -3.61 1.33 0.80", "O": "atom 114", "is": "the most changed O within 4 Å", "neighbours_(and_how_many_O_each_metal_has)": "Ga at 1.86 Å (4 O), Ga at 1.89 Å (4 O), Zn at 1.96 Å (4 O)", "from_the_defect_Å": 3.16, "in_the_perfect_film": "Ga at 1.86 Å (4 O), Ga at 1.87 Å (4 O), Zn at 1.96 Å (4 O)", "moved_from_there_Å": 0.11, "initial-state_shift_in_r²SCAN_eV": 0.66, "of_which_the_change_from_the_perfect_film_eV": 0.27, "absorption_in_the_perfect_film": {"cross-section_in_Mb_at_every_0.5_eV_from_528_eV": {"r²SCAN, whole hole": "0.00 0.00 0.00 0.00 0.00 0.00 0.00 0.02 0.06 0.21 0.46 0.77 1.10 1.28 1.19 1.12 1.07 0.93 0.75 0.68 0.74 0.71 0.58 0.47 0.43 0.46 0.45 0.39 0.36 0.36 0.37 0.37 0.34 0.34 0.35 0.35 0.35 0.37 0.36 0.34 0.39", "r²SCAN, half a hole": "0.00 0.00 0.00 0.00 0.00 0.00 0.01 0.04 0.11 0.21 0.33 0.52 0.78 1.03 1.13 1.21 1.32 1.23 1.03 0.98 1.01 0.92 0.75 0.64 0.63 0.64 0.57 0.49 0.47 0.47 0.46 0.43 0.40 0.42 0.41 0.40 0.41 0.40 0.37 0.40 0.46", "LAK, whole hole": "0.00 0.00 0.00 0.00 0.00 0.00 0.00 0.02 0.08 0.24 0.50 0.82 1.15 1.28 1.19 1.11 1.01 0.84 0.68 0.65 0.71 0.68 0.55 0.44 0.42 0.45 0.43 0.37 0.35 0.35 0.36 0.36 0.33 0.33 0.35 0.34 0.35 0.37 0.35 0.34 0.38"}, "peaks_in_eV_(and_Mb)": {"r²SCAN, whole hole": "534.5 (1.28), 538.1 (0.75)", "r²SCAN, half a hole": "536.0 (1.33)", "LAK, whole hole": "534.4 (1.28), 538.1 (0.72)"}, "edge_eV": {"r²SCAN, whole hole": 532.59, "r²SCAN, half a hole": 532.69, "LAK, whole hole": 532.51}, "mean_energy_eV": {"r²SCAN, whole hole": 538.54, "r²SCAN, half a hole": 538.92, "LAK, whole hole": 538.47}}, "absorption_with_the_defect": {"cross-section_in_Mb_at_every_0.5_eV_from_528_eV": {"r²SCAN, whole hole": "0.00 0.00 0.00 0.00 0.00 0.00 0.00 0.02 0.09 0.39 0.83 1.09 1.12 0.94 0.86 0.98 0.98 0.85 0.77 0.76 0.76 0.65 0.48 0.43 0.46 0.46 0.40 0.36 0.38 0.42 0.43 0.39 0.38 0.37 0.34 0.33 0.34 0.33 0.34 0.36 0.39", "r²SCAN, half a hole": "0.00 0.00 0.00 0.00 0.00 0.00 0.01 0.04 0.16 0.35 0.55 0.79 0.91 0.88 0.95 1.20 1.25 1.11 0.99 1.00 1.03 0.84 0.65 0.60 0.61 0.58 0.48 0.47 0.52 0.53 0.49 0.47 0.46 0.43 0.41 0.40 0.38 0.38 0.40 0.41 0.40", "LAK, whole hole": "0.00 0.00 0.00 0.00 0.00 0.00 0.00 0.02 0.13 0.49 0.89 1.06 1.06 0.94 0.91 1.01 0.91 0.76 0.72 0.73 0.73 0.61 0.45 0.41 0.45 0.45 0.39 0.36 0.36 0.40 0.40 0.38 0.37 0.35 0.31 0.32 0.34 0.33 0.33 0.35 0.37"}, "peaks_in_eV_(and_Mb)": {"r²SCAN, whole hole": "533.8 (1.14), 535.7 (1.01), 540.2 (0.47), 542.8 (0.43)", "r²SCAN, half a hole": "535.8 (1.27), 537.8 (1.04), 542.3 (0.53)", "LAK, whole hole": "533.7 (1.08), 535.5 (1.01), 540.2 (0.46), 542.8 (0.41)"}, "edge_eV": {"r²SCAN, whole hole": 532.32, "r²SCAN, half a hole": 532.26, "LAK, whole hole": 532.21}, "mean_energy_eV": {"r²SCAN, whole hole": 538.45, "r²SCAN, half a hole": 538.8, "LAK, whole hole": 538.36}}, "change_from_the_perfect_film_eV": {"edge": {"r²SCAN, whole hole": -0.27, "r²SCAN, half a hole": -0.43, "LAK, whole hole": -0.3}, "mean energy": {"r²SCAN, whole hole": -0.09, "r²SCAN, half a hole": -0.12, "LAK, whole hole": -0.11}}, "run_times": ["r²SCAN ground state, with core levels and field gradients, in VASP, 2 runs (161 to 162 atoms): 657 to 800 s each on 16 vCPUs (AMD EPYC).", "r²SCAN single point with a core hole, and its absorption at that density, in VASP, 2 runs (161 to 162 atoms): 1,500 to 2,267 s each on 16 vCPUs (AMD EPYC, Intel Xeon).", "r²SCAN single point with half a core hole, and its absorption at that density, in VASP, 2 runs (161 to 162 atoms): 1,329 to 1,576 s each on 16 vCPUs (Intel Xeon).", "LAK single point with a core hole, and its absorption at that density, in VASP, 2 runs (161 to 162 atoms): 1,313 to 1,880 s each on 16 vCPUs (AMD EPYC, Intel Xeon).", "LAK ground state, with core levels and field gradients, in VASP, 2 runs (161 to 162 atoms): 633 to 766 s each on 16 vCPUs (AMD EPYC)."]}